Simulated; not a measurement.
{"step": "SiClI2* → SiClI* + I*", "face": "HfSi(210)", "about": "Part of a network of reactions for the thermal atomic layer deposition of HfSi on itself. The slab was cut from the crystal at rev-vdW-DF2's lattice (a = 6.878, b = 3.778, c = 5.234 Å), and is 6.0 Å thick, with its lowest 42% of atoms held and Si outermost. In rev-vdW-DF2 it had the lowest surface energy of 39 endings of 9 low-index faces that aren't polar, each in its smallest cell, at chemical potentials midway between those of the film's equilibria with its two neighbouring solids. In rev-vdW-DF2's tests of this slab with Cl, CO and an adatom, a finer k-mesh than the energies' moved an energy of adsorption by up to 0.004 eV (0.2%), a wider cell (where the site was the same) by 0.009 eV (0.5%), and more held layers by 0.07 eV (4.1%), where the percentages are of those energies' mean size.", "method": "Plane-wave PAW DFT in our DFT code. rev-vdW-DF2 made the structures and vibrations, from starts that learned potentials proposed, and r²SCAN+rVV10, optB88-vdW and RPBE are single points on those structures. optB88-vdW is close kin to rev-vdW-DF2, so their agreement shows little, and RPBE has no dispersion, so it binds large fragments too weakly. A star marks what is adsorbed. Each fragment is alone in its cell on a clean face, where a film that grows is crowded and rough. Energies are electronic, with no zero-point energy unless they say so. The slab is Hf24Si24, with its lowest 20 atoms held, in a cell of 1.07 nm² by 22.5 Å, with a dipole correction. Its k-mesh is 2×2 shifted for structures and 3×3 for energies, which are extrapolated from a Gaussian smearing of 0.2 eV. Each energy had a search for lower electronic states. rev-vdW-DF2's also tested for a magnet, and the other methods have spin only where it found one. Wavenumbers are with the slab held still, so by the reduced mass the stretch of a bond to one of its atoms is too low, by up to about half where that atom is much the lighter. Reactants and products are each at their lowest found, and apart, from runs that aren't among those timed here. Atoms count as bonded within 1.22 times the sum of their covalent radii plus 0.1 Å, and hollows of different stacking aren't told apart.", "search": "The learned potential PET-MAD began 18 scans and 40 guesses with the bonds half made, and refined the lowest, which it also tried at 24 other places. Another learned potential climbed from 32 copies of the lowest tops. DFT tried 3 of the lowest paths, and a lower one may exist. Moves between sites and conformers are taken to be faster than the step. One calculator jumped between all these structures, which is the likely cause of any warning on its trajectory's energy.", "known_errors": ["Against 15 barriers of small molecules on Ru, Rh, Ir and NiAl, derived from measurements (three are those of functionals that match molecular beams, one of them RPBE), the mean absolute error was 0.41 eV (46% of the mean size) in rev-vdW-DF2, 0.50 (55%) in r²SCAN+rVV10, 0.35 (39%) in optB88-vdW and 0.16 (18%) in RPBE. On average rev-vdW-DF2 put the 7 from the gas 0.56 eV (77%) too low, the 5 splittings on the surface 0.29 eV (31%) too low and the 3 recombinations 0.28 eV (22%) too high. In rev-vdW-DF2, 29 differences between them of over 0.2 eV (0.87 on average) were 58% off, and 86% had the right sign. So rev-vdW-DF2 missed our pass mark (0.2 eV and 25%, with differences under 50% off and 85% right in sign). RPBE met it. Trends between faces are barely tested. No measured case had a halogen, a precursor or a large ligand, or was on Mo or a silicide.", "A random 162 steps were searched again on PET-MAD alone, about three times as hard and from another seed. In rev-vdW-DF2 its top was over 0.1 eV lower (about 14% of a typical barrier) in 24, and that much higher in 11. Only 10 of the lower ones were converged saddles that lead to the products, and those were at most 0.5 eV lower.", "As a test of the program alone, VASP made r²SCAN+rVV10 single points on the same structures for 1099 steps of smaller fragments without spin. Its barriers differed from our DFT code's by a mean 0.004 eV (0.6% of their mean size), and by at most 0.03."], "outcome": "The top is a saddle that was converged on DFT's forces, with a negative curvature along its mode. DFT relaxations from its two sides gave the structures before and after it. Those could stop at 0.05 eV/Å, so either may be a shelf and no true minimum.", "top_above_the_reactants_eV": {"rev-vdW-DF2": 0.06, "r²SCAN+rVV10": 0.07, "optB88-vdW": 0.05, "RPBE": 0.06, "range": "0.02 eV, of values near zero (0.02 eV without RPBE)"}, "reaction_energy_eV": {"rev-vdW-DF2": -0.29, "r²SCAN+rVV10": -0.27, "optB88-vdW": -0.29, "RPBE": -0.22, "range": "0.07 eV, 26% of their mean size (0.02 eV without RPBE)", "signs": "agree"}, "rates": {"about": "By transition-state theory, at kT/h over the highest in free energy of the top and the two sides, with no tunnelling, diffusion or count of equivalent paths. Where two fragments meet, a constant is per site, and is to be multiplied by both coverages. The adsorbate's atoms vibrate harmonically on a rigid slab, with imaginary modes and those under 50 cm⁻¹ raised to that, which understates the entropy of what is loosely bound.", "°C": [200, 300, 400], "forward": {"rev-vdW-DF2_zero_point_change_to_the_top_eV": -0.01, "rev-vdW-DF2_prefactor_over_the_top_at_300_°C_per_s": "3.1e+12", "log10_rate_constant_per_s": {"rev-vdW-DF2": [11.9, 12.0, 12.1], "r²SCAN+rVV10": [11.8, 11.9, 12.0], "optB88-vdW": [12.0, 12.1, 12.2], "RPBE": [11.9, 12.0, 12.1], "range": [0.2, 0.2, 0.2], "range_without_RPBE": [0.2, 0.2, 0.2]}}, "backward": {"rev-vdW-DF2_zero_point_change_to_the_top_eV": 0.0, "rev-vdW-DF2_prefactor_over_the_top_at_300_°C_per_s": "2.7e+12", "log10_rate_constant_per_s": {"rev-vdW-DF2": [8.7, 9.4, 9.8], "r²SCAN+rVV10": [8.8, 9.4, 9.9], "optB88-vdW": [8.8, 9.4, 9.9], "RPBE": [9.4, 9.9, 10.3], "range": [0.7, 0.5, 0.5], "range_without_RPBE": [0.1, 0.0, 0.1]}}}, "in_rev-vdW-DF2": {"apart": {"SiClI2*": "Si to 1 Hf; I to 1 Hf (×2)", "SiClI*": "Cl to 1 Hf; Si to 2 Hf; I to 1 Hf", "I*": "I to 1 Hf"}, "along_the_path": {"before": {"eV_against_the_top_on_the_structures_mesh": -0.06, "parting_Si2–I3_Å": 2.73, "bonded": "Si to 1 Hf; I to 1 Hf (×2)"}, "top": {"eV_against_the_top_on_the_structures_mesh": 0.0, "parting_Si2–I3_Å": 3.26, "bonded": "Si to 1 Hf; I to 1 Hf (×2)"}, "after": {"eV_against_the_top_on_the_structures_mesh": -0.12, "parting_Si2–I3_Å": 4.55, "bonded": "Si to 2 Hf and 1 Si; I to 1 Hf (×2)"}}, "at_the_top": {"bonds_to_the_slab_Å": {"Si2–Hf(s)": [2.6], "I3–Hf(s)": [2.85], "I4–Hf(s)": [2.95]}, "own_bonds_Å": {"Cl1–Si2": 2.1, "Si2–I4": 2.65}, "bader_charge_e": -0.82, "bader_charges_e": {"Cl1": -0.73, "Si2": 0.82, "I3": -0.49, "I4": -0.42}, "work_function_eV": {"clean": 4.4, "with_it": 4.9}, "d_band_centre_of_the_bonded_atoms_when_clean_eV": 1.4, "largest_move_of_a_slab_atom_Å": 0.21, "wavenumbers_cm-1": "64i 29 35 39 57 89 98 103 123 146 270 486", "structure_Å": "Cl1 0.00 0.00 3.27; Si2 -1.14 -0.77 1.68; I3 -1.47 -3.88 2.60; I4 -3.58 -0.28 2.58; Hf(s) -0.71 -1.01 -0.87; Hf(s) -1.35 -4.29 -0.22; Hf(s) -3.74 0.34 -0.30"}}, "run_times": ["a search for a fragment's poses with the learned potential PET-MAD (52 atoms): 206 s on 16 vCPUs (AMD EPYC).", "a search for a step's saddles with the learned potential PET-MAD (52 atoms): 262 s on 16 vCPUs (AMD EPYC).", "rev-vdW-DF2 search for a saddle and its ends in our DFT code, with the learned potential PET-MAD choosing the steps (52 atoms): 758 s on 16 vCPUs (Intel Xeon).", "rev-vdW-DF2 relaxation of a slab in our DFT code (48 atoms): 69 s on 16 vCPUs (Intel Xeon).", "rev-vdW-DF2 single point on a slab in our DFT code, with a search for lower electronic states, 3 runs (48 to 52 atoms): 25 to 248 s each on 16 vCPUs (Intel Xeon).", "r²SCAN+rVV10 single point on a slab in our DFT code, with a search for lower electronic states, 2 runs (48 to 52 atoms): 75 to 90 s each on 16 vCPUs (AMD EPYC).", "optB88-vdW single point on a slab in our DFT code, with a search for lower electronic states, 2 runs (48 to 52 atoms): 50 to 63 s each on 16 vCPUs (AMD EPYC, Intel Xeon).", "RPBE single point on a slab in our DFT code, with a search for lower electronic states, 2 runs (48 to 52 atoms): 24 to 80 s each on 16 vCPUs (AMD EPYC, Intel Xeon).", "searches for saddles and their ends with a learned potential, and not DFT (52 atoms): 28 s on one shared H100.", "rev-vdW-DF2 force constants of an adsorbate by finite differences in our DFT code (52 atoms): 366 s on 16 vCPUs (Intel Xeon)."]}